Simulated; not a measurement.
{"formula": "AgAlTeS", "space_group": "I2_12_12_1", "property": "Bader charges", "method": {"name": "r²SCAN+rVV10, with Bader's analysis of the density", "program": "our DFT code", "known_error": "In our tests on over 100 crystals, our DFT code's and VASP's mean charges of an element differed by 0.01 e in the median, and by about 0.3 e at most, in perchlorates, where our DFT code's match a calculation with all the electrons."}, "notes": ["A Bader charge is not an oxidation state: in a salt it's usually smaller, and in an alloy it also counts how the atoms share the space.", "Our own script averages the atoms' charges, and gives any maximum of the density on a bond between two like atoms of a non-metal or metalloid to those atoms.", "The values leave out spin–orbit coupling.", "The remaining notes are on the crystal's structure and ground state.", "r²SCAN+rVV10 puts Cu's and Ag's filled d levels too high, so such a compound's gap is typically 0.6 to 1.1 eV too narrow, and can close."], "structure": {"cell": {"a": 5.844, "b": 6.264, "c": 11.018}, "sites": [["Ag", "4c", 0, 0.25, 0.0933], ["Al", "4c", 0, 0.25, 0.6125], ["Te", "4a", 0.2596, 0, 0.25], ["S", "4b", 0.25, 0.5547, 0]], "relaxed_in": "r²SCAN+rVV10", "starting_structure": "a calculated one from the Open Quantum Materials Database"}, "values": {"mean_charges_e": {"Ag": 0.31, "Al": 2.2, "Te": -1.1, "S": -1.41}, "mean_basin_volumes_Å3": {"Ag": 22.7, "Al": 6.5, "Te": 41.6, "S": 30.1}}, "ground_state": {"method": "r²SCAN+rVV10", "program": "our DFT code", "energy_above_hull_meV_per_atom": 66, "magnetic_order": "none"}, "run_times": {"this_property": ["Our DFT code, r²SCAN+rVV10 single point with Bader charges (8 atoms, 200 k-points): 18 s on 4 vCPUs (AMD EPYC)."]}}